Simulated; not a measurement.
{"formula": "AgBiO2", "space_group": "P2_1/m", "property": "electric field gradients and quadrupole couplings", "method": {"name": "r²SCAN+rVV10", "program": "dft", "known_error": "In our tests on 74 crystals, 83 quadrupole couplings of various elements lay typically 10% from the measured ones, and within 25% four times in five, though small ones can be far off."}, "notes": ["The gradients are for atoms at rest. Vzz is the tensor's principal value of largest size. A coupling is the size of eQVzz/h, for the isotope's tabulated quadrupole moment Q (Stone, IAEA, INDC(NDS)-0833, 2021, and for Bi arXiv:2503.19488). A site's number counts its element's sites in the structure's order. The gradients are calculated with harder PAW data than usual, which can change the gradients at elements other than Bi by about a tenth.", "Spin–orbit coupling is left out, which can move the gradients at and beside Bi. In our tests it moved some heavy elements' by next to nothing, and Bi's in Bi₂Se₃ by over half.", "The remaining notes are on the crystal's structure and ground state.", "r²SCAN+rVV10 puts Cu's and Ag's filled d levels too high, so such a compound's gap is typically 0.8 to 1.5 eV too narrow, and can close.", "With spin–orbit coupling a gap in r²SCAN+rVV10 is usually too narrow, so it needn't be nearer the real one than the gap without."], "caution": "Some of these results are doubtful; see the notes after them.", "values": {"sites": {"Ag": {"Vzz_1e21_V_per_m2": -21.8, "asymmetry": 0.02}, "Bi": {"Vzz_1e21_V_per_m2": -53.3, "asymmetry": 0.44, "Vzz_axis": "at 18° to its shortest bond (to O)", "isotope": "209Bi", "quadrupole_coupling_size_MHz": 544, "highest_NQR_line_MHz": 89.2}, "O1": {"Vzz_1e21_V_per_m2": 6.11, "asymmetry": 0.94, "isotope": "17O", "quadrupole_coupling_size_MHz": 3.78, "highest_NQR_line_MHz": 1.01}, "O2": {"Vzz_1e21_V_per_m2": -7.51, "asymmetry": 0.07, "isotope": "17O", "quadrupole_coupling_size_MHz": 4.65, "highest_NQR_line_MHz": 1.39}}}, "structure": {"cell": {"a": 5.816, "b": 3.49, "c": 6.735, "beta": 101.22}, "sites": [["Ag", "2e", 0.1952, 0.25, 0.092], ["Bi", "2e", 0.7326, 0.25, 0.3838], ["O", "2e", 0.0933, 0.25, 0.3735], ["O", "2e", 0.3113, 0.25, 0.8201]], "relaxed_in": "r²SCAN+rVV10", "starting_structure": "a calculated one from the Alexandria database"}, "ground_state": {"method": "r²SCAN+rVV10", "program": "dft", "energy_above_hull_meV_per_atom": 48, "magnetic_order": "none"}, "notes_on_the_results": {"notes": ["By Löwdin's projections, Bi's p orbital along the axis of Vzz holds 0.74 electrons, and the two across it 0.55 each on average. These counts move charge from anions to cations, so they compare only between sites with like neighbours, and to about 0.03 electron. In our tests an imbalance of under 0.2 electron followed the gradient poorly.", "Where the asymmetry is near 1, Vzz's sign and axis say little.", "The remaining notes are on the crystal's structure and ground state.", "Another structure of this formula, one from the Materials Project in space group P2_1/m too but with its atoms arranged differently, lies 22 meV per atom below the crystal."]}, "run_times": {"this_property": ["r²SCAN+rVV10 single point with electric field gradients (8 atoms, 280 k-points, 800 eV cutoff): 44 s on 4 vCPUs (AMD EPYC).", "r²SCAN+rVV10 single point (8 atoms, 280 k-points): 24 s on 4 vCPUs (AMD EPYC).", "Together these used 4.5 vCPU-minutes."]}}